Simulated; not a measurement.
{"formula": "LiNiPtO4", "space_group": "Imma", "property": "refractive index and optical absorption", "method": {"name": "r²SCAN+U by independent particles, moved to HSE06's gap, without excitons, local fields, phonons or spin–orbit coupling", "program": "dft", "known_error": "We have no test on magnets, and in our tests on 54 other crystals with direct gaps over 1.2 eV, it missed the refractive index measured below the gap by 3% on average."}, "notes": ["Spin–orbit coupling, which is left out, may change the gap and this spectrum.", "HSE06 can hold up moments and open a false gap in a compound that is really a metal, as many with one d electron or a mixed valence are.", "The onsets share the error of HSE06's gap. In our tests on 44 magnetic insulators of 3d metals, HSE06 missed the measured gap, mostly an edge of absorption, by 0.7 eV on average, and was usually too wide.", "The remaining notes are on the crystal's structure and ground state.", "In our tests on oxides, the gap in r²SCAN with a U missed measured ones by 0.5 eV on average, and was about as often too wide as too narrow.", "r²SCAN+U can choose the wrong magnetic order, or give one to a crystal that really has none."], "caution": "Some of these results are doubtful; see the notes after them.", "structure": {"cell": {"a": 5.666, "b": 6.096, "c": 8.559}, "sites": [["Li", "4e", 0, 0.25, 0.6373], ["Ni", "4c", 0.25, 0.25, 0.25], ["Pt", "4a", 0, 0, 0], ["O", "8h", 0, 0.0385, 0.2319], ["O", "8i", 0.2328, 0.25, 0.0044]], "relaxed_in": "r²SCAN+U (U = 2.4 eV on Ni)", "starting_structure": "a calculated one from the Alexandria database"}, "values": {"refractive_index_at_long_wavelengths": 2.5, "electronic_permittivity": 6.27, "refractive_index_at_589_nm": 3.34, "refractive_index_at_589_nm_by_polarisation": {"along a": 3.61, "along b": 3.64, "along c": 2.8}, "birefringence_at_long_wavelengths": 0.236, "birefringence_at_589_nm": 0.837, "abbe_number": null, "onset_of_direct_absorption_at_1_per_μm_eV": 2.06, "onset_above_band_gap_eV": 0.44, "onset_of_direct_absorption_at_10_per_μm_eV": 2.08, "direct_absorption_at_589_nm_per_μm": 14, "efficiency_of_an_ideal_solar_cell_0.5_μm_thick_by_direct_absorption_percent": 15.9}, "ground_state": {"method": "r²SCAN+U", "program": "dft", "energy_above_hull_meV_per_atom": 0, "magnetic_order": "antiferromagnetic", "kind_of_order_is_decided_in_this_method": false}, "notes_on_the_results": {"notes": ["Every transition is moved up by 1.41 eV, which makes the least direct gap 2.06 eV, as in HSE06. The band gap in HSE06 is 1.61 eV, and without phonons nothing is absorbed between the two.", "The transition across r²SCAN+U's least direct gap is weak: its Kane energy 2|p|²/m is 0.06 eV, as a mean over polarisations (0.15 along a, 0.00 along b and 0.01 along c). That is summed over the 2 transitions within about 0.03 eV of the lowest. No transition at that point up to 3.0 eV higher has a mean Kane energy of 1 eV. But absorption is strong just above that gap, so the transition across the least direct gap doesn't describe the edge.", "The polarisations' onsets lie close together: their spread, from where one reaches 1 per μm to where all do, is 0.01 eV.", "Up to 9 eV, the mean ε₂, smoothed by 0.1 eV, has peaks of 4.0 at 2.2 eV, 4.7 at 2.9 eV and 8.4 at 6.6 eV.", "Light of 589 nm lies above the direct gap, so the index there is the real part of a complex one, which we haven't tested and which can change fast with the wavelength. The mean index doesn't rise from 656 nm to 486, where it is 2.91 and 2.74, so it has no Abbe number.", "Sunlight (AM1.5G) offers 25.0 mA/cm² above the band gap of 1.61 eV, of which a film 500 nm thick on a mirror, with no reflection at its front, absorbs 13.3 by direct transitions. With only the radiative loss of a perfect absorber with that gap, a film's efficiency would be 15.9%. With so indirect a gap a real film also absorbs with a phonon's help, as silicon does, and could be far more efficient. That is as uncertain as the absorption near the edge.", "The shift exceeds the gap that it corrects, so the strength of the absorption near the edge is uncertain. Where that absorption is strong, the index is uncertain too, even at long wavelengths. In a magnet one shift for all transitions is crude, and those within an ion's own shell, which colour many such crystals, are missing. If p, d or f levels of Pt form a band edge, spin–orbit coupling mixes them, which can brighten a weak or forbidden transition, though not one that parity forbids.", "The remaining notes are on the crystal's structure and ground state.", "The magnetic order is undecided, since the lowest states are too close to rank with confidence.", "The gap depends on the order: in r²SCAN+U and on the same k-points, another state, with a net moment of 1.0 μB per formula unit, has a gap that is 0.06 eV narrower."]}, "run_times": {"this_property": ["HSE06 single point with band energies (28 atoms, 24 k-points, bands at 8 k-points, spin-polarised): 46 s on 16 vCPUs (AMD EPYC).", "r²SCAN+U single point with independent-particle optics (28 atoms, 144 k-points, 72-point k-mesh for the optics, 237 bands, k·p interpolation between the k-points, spin-polarised): 2.5 min on 16 vCPUs (Intel Xeon).", "r²SCAN+U single point with independent-particle optics (28 atoms, 144 k-points, 1 k-point for the optics, 75 empty bands, spin-polarised): 47 s on 16 vCPUs (AMD EPYC).", "Together these used 66 vCPU-minutes."]}}